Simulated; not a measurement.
{"material": "amorphous SiO₂/largely crystalline HfO₂ with an oxide layer of 75% Be and 25% Mg", "family": "dipole layers between amorphous silica and largely crystalline hafnia", "design": {"dopant": "Be", "codopant": "Mg", "share": 25}, "added_cations_1e14_per_cm2": {"Be": 5.44, "Mg": 1.81}, "method": "Learned potentials made this structure. NEP89 quenched the two films, and PET-MAD relaxed them, and then, with every mass set to 25 u, melted the middle of the stack at 5000 K, held it at 3200 K for 4.5 ps, cooled it to 1400 K in 9 ps and then to 100 K, and relaxed it. r²SCAN at 500 eV (PAW, Γ point, dipole correction) then relaxed it for up to 12 steps, towards 0.12 eV/Å. Atoms tagged 0 stayed where the potentials put them, and those tagged 2 moved as one body. The undoped stacks' and crystalline oxides' values were calculated beforehand in the DFT code, with the same PAW files. A threshold shift is the vacuum step of a blank, which is the same stack with a layer of HfO₂, less this stack's.", "check_against_measurements": "This method missed its check: for six elements, differences between mean shifts were 0.32 V off, where 0.25 was allowed and predicting no change gives 0.44. That supports a large change's direction, and not its size. The other quantities are unchecked. No measured shift was compared for Be.", "limits": "There is no silicon channel, gate metal or fixed charge, and the layer was put at the interface by hand. The potentials have no explicit long-range electrostatics. PET-MAD's energies favour large dipoles more than r²SCAN's do, so it probably exaggerates differences between layers. The slab's free faces can set its gap. The melt's height is fixed by an assumed volume for each oxide, which the added thickness mostly repeats.", "note": "This is one small glass. Its step scatters from glass to glass by 0.6 to 1.2 V, depending on the layer, so only the mean of many is a prediction. A state's shares are as the DFT code divides it among the atoms, and another division would give other shares.", "zero_of_the_shifts": "The blank only adds HfO₂ to HfO₂, which should shift nothing, yet its vacuum step lies 0.26 ± 0.05 V from that of the stack with no layer, for an unknown cause. So the zero of these shifts is unsure by about that much, and those from the blank were mostly more negative than the measured ones.", "threshold_shift_of_all_cells_V": {"mean": 0.016, "standard_error": 0.08, "cells": 127, "mean_from_the_stack_with_no_layer": 0.277}, "r2SCAN": {"vacuum_step_hafnia_less_silica_eV": 0.063, "slab_gap_eV": 4.153, "highest_filled_state_shares": {"O": 0.95, "Si": 0.0, "Hf": 0.04, "Mg": 0.0, "Be": 0.0}, "lowest_empty_state_shares": {"O": 0.66, "Si": 0.29, "Hf": 0.03, "Mg": 0.01, "Be": 0.01}, "threshold_shift_V": -1.481, "largest_force_left_eV_per_angstrom": 0.082, "dopants": {"Be": {"effective_coordination_number": 3.34, "oxygen_bond_angstrom": 1.608, "share_of_its_oxygens_on_Si": 0.56, "share_of_its_oxygens_on_Hf": 0.61}, "Mg": {"effective_coordination_number": 4.09, "oxygen_bond_angstrom": 1.982, "share_of_its_oxygens_on_Si": 0.67, "share_of_its_oxygens_on_Hf": 0.67}}, "Si_O_Si_bridges": 41, "oxygens_on_one_Si": 15, "O_O_bonds": 0}, "structure_from_the_learned_potentials": {"cell_angstrom": [10.5, 10.5, 28.0], "elements": "O O O O O O Si O O O O O Si Si O O Si O O Si O O Si Si O O O Si O Si Si O O O O O Si O O O Si O O Si Si Si O Si Si Si Si Si O O Si Si O O O O O Si O O Si O O O O O O O Hf O Hf Hf O Hf Hf Hf O Hf O O O O O O O Hf Hf O Hf Hf O O O O Hf O O O Hf O O O O Hf O O O O O Hf O O O Hf Hf Hf O Hf O O O Hf Hf O O O O O O O O O O Hf Hf O O O Hf O O O O O O O Mg Be Be O Be Mg Be Be O Be", "tags": "1101110100001111010000111111010101100110101000101111100111111001100000012111212122221221212121112122112121121112211121111222212211221222212111221111111111111111", "positions_angstrom": [[7.311, 5.333, 12.712], [2.364, 9.716, 13.305], [5.738, 10.232, 6.454], [5.344, 5.22, 15.526], [3.689, 10.16, 17.304], [4.959, 2.062, 10.056], [6.43, 6.566, 7.682], [3.789, 6.291, 13.829], [1.25, 0.537, 7.567], [0.655, 1.933, 5.447], [3.642, 8.702, 6.892], [6.142, 5.999, 9.204], [3.872, 5.143, 12.664], [5.137, 6.782, 10.254], [10.035, 1.397, 9.281], [4.934, 9.622, 13.046], [0.728, 7.141, 8.083], [2.264, 1.876, 9.603], [9.621, 7.134, 5.537], [8.644, 1.46, 8.422], [10.139, 5.967, 7.841], [3.02, 0.403, 5.774], [3.909, 5.93, 15.47], [8.27, 10.345, 11.554], [7.56, 9.352, 12.63], [6.995, 0.494, 10.764], [9.026, 6.786, 11.159], [9.894, 6.584, 14.892], [0.461, 9.756, 5.342], [6.131, 8.592, 12.794], [0.999, 1.764, 8.604], [4.809, 5.53, 11.3], [2.16, 6.698, 7.431], [0.639, 7.479, 9.67], [6.9, 3.062, 11.525], [4.944, 6.432, 6.968], [1.363, 0.512, 5.951], [7.549, 2.436, 9.135], [9.25, 9.368, 10.66], [7.773, 0.113, 8.195], [3.692, 1.07, 9.756], [8.379, 9.39, 6.025], [6.007, 2.324, 14.768], [7.14, 9.61, 7.082], [4.124, 10.233, 6.832], [3.674, 7.267, 7.603], [0.982, 1.176, 15.455], [10.28, 2.947, 6.432], [10.106, 7.975, 10.829], [7.301, 7.912, 15.573], [0.974, 8.924, 13.411], [6.554, 2.002, 10.334], [10.071, 5.911, 13.328], [0.056, 8.493, 7.488], [9.87, 8.713, 6.035], [3.643, 0.02, 12.666], [9.019, 1.169, 12.191], [0.656, 8.22, 12.021], [2.488, 4.639, 12.173], [8.848, 7.924, 14.948], [9.4, 4.118, 11.628], [9.252, 5.818, 6.484], [8.962, 2.128, 6.97], [5.765, 7.833, 11.352], [8.856, 5.543, 12.202], [9.746, 4.379, 5.841], [3.961, 7.389, 9.198], [6.796, 8.162, 7.746], [7.65, 5.815, 6.89], [4.055, 0.388, 8.325], [0.745, 3.134, 7.747], [3.505, 0.065, 11.019], [5.167, 6.617, 21.128], [5.172, 6.978, 19.002], [9.783, 1.479, 14.171], [6.762, 2.844, 18.484], [5.166, 2.733, 22.602], [1.767, 0.442, 17.285], [3.416, 4.029, 22.232], [10.464, 8.155, 18.487], [1.667, 2.734, 22.604], [6.918, 9.28, 22.229], [10.417, 0.251, 20.843], [6.916, 2.78, 20.647], [8.646, 9.23, 18.813], [5.169, 7.986, 22.599], [5.166, 10.426, 22.654], [0.626, 3.025, 13.847], [3.415, 2.779, 20.647], [8.573, 0.223, 17.471], [3.417, 9.28, 22.229], [8.781, 6.715, 18.857], [6.914, 4.03, 22.232], [0.001, 2.956, 18.598], [5.016, 1.545, 19.01], [8.382, 1.516, 19.036], [3.417, 0.252, 20.84], [6.539, 1.134, 17.182], [8.665, 6.616, 21.13], [10.42, 8.03, 20.643], [1.664, 9.299, 18.511], [10.218, 9.373, 16.745], [10.417, 9.277, 22.23], [2.914, 2.22, 16.791], [3.418, 5.502, 20.842], [10.42, 3.814, 16.661], [5.46, 9.415, 18.656], [1.666, 6.616, 21.127], [1.818, 1.582, 19.034], [8.396, 3.013, 13.792], [5.154, 4.035, 18.428], [8.667, 7.985, 22.6], [8.666, 10.426, 22.658], [6.944, 4.206, 14.789], [10.281, 9.925, 13.93], [8.743, 4.01, 18.786], [10.418, 2.777, 20.65], [6.894, 8.032, 18.528], [8.737, 5.303, 17.269], [3.469, 3.049, 18.588], [7.178, 9.18, 16.556], [5.168, 1.366, 21.129], [3.418, 8.029, 20.645], [1.666, 5.175, 22.655], [5.166, 5.176, 22.656], [1.504, 3.159, 15.629], [1.667, 1.366, 21.131], [8.668, 2.735, 22.604], [3.507, 7.03, 16.656], [7.408, 3.762, 16.685], [8.663, 5.176, 22.658], [6.915, 5.502, 20.842], [1.579, 6.883, 18.934], [6.92, 8.03, 20.644], [1.666, 7.984, 22.598], [6.919, 0.254, 20.841], [1.668, 10.425, 22.657], [3.634, 8.343, 18.418], [10.416, 4.03, 22.233], [1.744, 4.135, 18.467], [10.332, 1.239, 17.639], [8.649, 5.448, 15.184], [8.669, 1.367, 21.132], [10.414, 5.502, 20.844], [2.625, 4.882, 15.696], [5.02, 3.979, 13.114], [3.83, 1.488, 13.259], [7.195, 6.783, 16.778], [6.346, 7.8, 14.244], [0.714, 7.807, 14.616], [1.784, 5.794, 17.344], [4.887, 2.44, 13.732], [10.052, 9.005, 15.267], [8.376, 0.96, 15.487], [5.125, 0.298, 17.95], [0.701, 4.316, 12.474], [8.425, 2.884, 12.226], [6.183, 4.403, 12.014], [10.432, 6.471, 16.548], [6.87, 1.44, 15.686]]}, "structure_after_r2SCAN": {"cell_angstrom": [10.5, 10.5, 28.0], "elements": "O O O O O O Si O O O O O Si Si O O Si O O Si O O Si Si O O O Si O Si Si O O O O O Si O O O Si O O Si Si Si O Si Si Si Si Si O O Si Si O O O O O Si O O Si O O O O O O O Hf O Hf Hf O Hf Hf Hf O Hf O O O O O O O Hf Hf O Hf Hf O O O O Hf O O O Hf O O O O Hf O O O O O Hf O O O Hf Hf Hf O Hf O O O Hf Hf O O O O O O O O O O Hf Hf O O O Hf O O O O O O O Mg Be Be O Be Mg Be Be O Be", "tags": "1101110100001111010000111111010101100110101000101111100111111001100000012111212122221221212121112122112121121112211121111222212211221222212111221111111111111111", "positions_angstrom": [[7.231, 5.287, 12.581], [2.305, 9.608, 13.234], [5.738, 10.232, 6.454], [5.216, 5.12, 15.352], [3.52, 9.941, 17.144], [4.921, 2.063, 10.024], [6.43, 6.566, 7.682], [3.626, 6.192, 13.683], [1.25, 0.537, 7.567], [0.655, 1.933, 5.447], [3.642, 8.702, 6.892], [6.142, 5.999, 9.204], [3.752, 5.051, 12.517], [5.111, 6.76, 10.233], [10.035, 1.397, 9.272], [4.886, 9.606, 13.007], [0.728, 7.141, 8.083], [2.256, 1.875, 9.596], [9.621, 7.134, 5.537], [8.644, 1.46, 8.422], [10.139, 5.967, 7.841], [3.02, 0.403, 5.774], [3.768, 5.794, 15.31], [8.202, 10.288, 11.476], [7.499, 9.321, 12.573], [6.922, 0.439, 10.687], [8.968, 6.727, 11.051], [9.788, 6.454, 14.787], [0.461, 9.756, 5.342], [6.069, 8.566, 12.732], [0.999, 1.764, 8.604], [4.744, 5.496, 11.219], [2.16, 6.698, 7.431], [0.632, 7.462, 9.653], [6.846, 3.013, 11.48], [4.944, 6.432, 6.968], [1.363, 0.512, 5.951], [7.528, 2.422, 9.112], [9.188, 9.311, 10.59], [7.773, 0.113, 8.195], [3.67, 1.056, 9.751], [8.379, 9.39, 6.025], [5.912, 2.208, 14.596], [7.14, 9.61, 7.082], [4.124, 10.233, 6.832], [3.674, 7.267, 7.603], [0.834, 1.023, 15.321], [10.28, 2.947, 6.432], [10.048, 7.924, 10.776], [7.197, 7.752, 15.437], [0.906, 8.828, 13.347], [6.513, 1.964, 10.292], [9.988, 5.825, 13.22], [0.056, 8.493, 7.488], [9.87, 8.713, 6.035], [3.564, -0.043, 12.621], [8.96, 1.115, 12.072], [0.598, 8.13, 11.96], [2.391, 4.557, 11.953], [8.744, 7.79, 14.81], [9.326, 4.051, 11.513], [9.252, 5.818, 6.484], [8.962, 2.128, 6.97], [5.719, 7.826, 11.294], [8.779, 5.476, 12.086], [9.746, 4.379, 5.841], [3.961, 7.389, 9.198], [6.796, 8.162, 7.746], [7.65, 5.815, 6.89], [4.055, 0.388, 8.325], [0.745, 3.134, 7.747], [3.473, 0.012, 10.969], [4.995, 6.34, 20.961], [5.01, 6.752, 18.82], [9.675, 1.371, 14.074], [6.612, 2.623, 18.332], [4.994, 2.456, 22.434], [1.596, 0.207, 17.136], [3.244, 3.752, 22.064], [10.322, 7.928, 18.336], [1.495, 2.457, 22.437], [6.746, 9.003, 22.062], [10.245, -0.027, 20.676], [6.745, 2.502, 20.48], [8.5, 8.997, 18.633], [4.997, 7.708, 22.432], [4.994, 10.148, 22.486], [0.557, 2.904, 13.732], [3.243, 2.501, 20.48], [8.416, 0.014, 17.307], [3.245, 9.002, 22.062], [8.622, 6.471, 18.709], [6.742, 3.752, 22.064], [-0.133, 2.75, 18.453], [4.85, 1.29, 18.838], [8.189, 1.259, 18.874], [3.245, -0.026, 20.673], [6.37, 0.962, 16.991], [8.493, 6.338, 20.962], [10.248, 7.753, 20.476], [1.51, 9.072, 18.381], [10.117, 9.224, 16.601], [10.245, 9.0, 22.063], [2.788, 1.982, 16.634], [3.246, 5.225, 20.675], [10.268, 3.647, 16.515], [5.318, 9.197, 18.465], [1.494, 6.338, 20.96], [1.653, 1.345, 18.867], [8.329, 2.939, 13.696], [5.002, 3.797, 18.28], [8.495, 7.707, 22.433], [8.494, 10.149, 22.491], [6.837, 4.089, 14.676], [10.178, 9.81, 13.801], [8.595, 3.769, 18.637], [10.246, 2.5, 20.482], [6.74, 7.804, 18.374], [8.634, 5.082, 17.138], [3.333, 2.794, 18.437], [7.046, 9.022, 16.397], [4.996, 1.089, 20.962], [3.246, 7.752, 20.478], [1.494, 4.898, 22.488], [4.994, 4.898, 22.489], [1.399, 2.988, 15.531], [1.495, 1.088, 20.964], [8.496, 2.458, 22.437], [3.34, 6.871, 16.493], [7.252, 3.614, 16.547], [8.491, 4.898, 22.49], [6.743, 5.224, 20.675], [1.401, 6.632, 18.781], [6.748, 7.753, 20.477], [1.494, 7.707, 22.431], [6.747, -0.024, 20.674], [1.496, 10.148, 22.49], [3.492, 8.139, 18.276], [10.244, 3.752, 22.066], [1.624, 3.902, 18.252], [10.162, 1.069, 17.483], [8.543, 5.317, 15.047], [8.497, 1.09, 20.965], [10.242, 5.225, 20.676], [2.515, 4.709, 15.515], [4.901, 3.892, 12.964], [3.682, 1.436, 13.192], [7.086, 6.608, 16.611], [6.249, 7.681, 14.106], [0.626, 7.709, 14.537], [1.67, 5.598, 17.189], [4.772, 2.379, 13.609], [9.942, 8.871, 15.129], [8.232, 0.8, 15.321], [4.959, 0.077, 17.76], [0.622, 4.217, 12.388], [8.372, 2.84, 12.146], [6.104, 4.351, 11.929], [10.318, 6.323, 16.424], [6.733, 1.28, 15.512]]}, "run_times": ["melt and quench of 2 cells with the learned potential PET-MAD, 64 runs (160 atoms): 1,995 to 9,053 s each on 4 vCPUs (AMD EPYC, Intel Xeon).", "r²SCAN relaxation, 128 runs (160 atoms): 138 to 1,126 s each on 16 vCPUs (AMD EPYC, Intel Xeon).", "HSE06 single point, 4 runs (160 atoms): 583 to 738 s each on 16 vCPUs (Intel Xeon)."]}